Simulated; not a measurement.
{"formula": "Cu2CdSnSe4", "space_group": "I-42m", "property": "relaxed structure and ground state", "method": {"name": "r²SCAN+D4", "program": "dft", "in_general": "The crystal is relaxed with density functional theory in a plane-wave PAW code, using r²SCAN+D4, with spin. That is r²SCAN, a meta-GGA functional, with the D4 correction for dispersion forces. DFT starts from a learned potential's guess (PET-MAD or PET-OMat) where that lies near the starting structure, and from the starting structure too where the guess goes far. A few collinear magnetic orders are tried wherever a moment survives, and the relaxation keeps the starting symmetry unless such an order lowers it. All this is at 0 K, for perfectly ordered crystals, without zero-point energy, spin–orbit coupling or a Hubbard U. D4 adds an attraction between pairs of atoms, whose strength goes by their elements, their numbers of neighbours and their estimated charges, and a term for triples. For many elements the pairs' strength can change abruptly with the number of neighbours, which put steps of up to 40 meV per atom in the energies of their measured crystals as we scaled the cells. Such steps turned up with Be, Na, Mg, K, Ca, Cr, Mn, Fe, Co, Ni, Rb, Sr, Tc, Ru, Pd, In, Sn, Cs, Ba, Eu, Re, Os, Tl and Pb, though seldom with some of them. Smaller ones, of up to about 7 meV per atom, also turned up with some of the other elements, most often Mo and W."}, "notes": ["The dispersion term of r²SCAN+D4 can change abruptly with an atom's number of neighbours. As we scaled measured crystals' cells, this put steps of up to 7 meV per atom in the energies of some with Sn. We didn't check this crystal or its elements' references for such a step. One could make its cell and energy wrong."], "structure": {"cell": {"a": 5.829, "c": 11.417}, "sites": [["Cu", "4d", 0, 0.5, 0.25], ["Cd", "2a", 0, 0, 0], ["Sn", "2b", 0, 0, 0.5], ["Se", "8i", 0.2444, 0.2444, 0.3594]], "relaxed_in": "r²SCAN+D4", "starting_structure": "a measured one from the Crystallography Open Database", "before_relaxation": {"space_group": "I-42m", "cell": {"a": 5.834, "c": 11.404}, "sites": [["Cu", "4d", 0, 0.5, 0.25], ["Cd", "2a", 0, 0, 0], ["Sn", "2b", 0, 0, 0.5], ["Se", "8i", 0.2379, 0.2379, 0.3624]]}}, "values": {"volume_Å3_per_atom": 24.25, "density_g_per_cm3": 5.77, "formation_energy_eV_per_atom": -0.44, "band_gap_eV": 0.0, "magnetic_order": "none"}, "measured": ["Measured at an unlisted temperature: a = 5.834 Å and c = 11.404 Å (Olekseyuk et al., Journal of Alloys and Compounds 340, 141, 2002; COD 1531985). The relaxed volume is 0.1% smaller. In the measured cell, the relaxed fractional coordinates put every atom within 0.07 Å of its measured place."], "notes_on_the_results": {"notes": ["Relaxed Cu₂CdSnSe₄: space group I-42m, 8 atoms in the primitive cell, 24.25 Å³ per atom, 5.77 g/cm³", "Neighbours: Cu has 4 Se at 2.41 Å [CuSe₄ tetrahedron, angles 106 to 118°]. Cd has 4 Se at 2.65 Å [CdSe₄ tetrahedron, angles 105 to 112°]. Sn has 4 Se at 2.58 Å [SnSe₄ tetrahedron, angles 103 to 113°]. Se has 2 Cu at 2.41 Å, 1 Sn at 2.58 Å and 1 Cd at 2.65 Å.", "Formation energy: −0.440 eV per atom, from fcc Cu (space group Fm-3m), hcp Cd (space group P6_3/mmc), grey Sn (space group Fd-3m) and trigonal Se (space group P3_121).", "Magnetism: no moments. No lower state came from starting with parallel spins.", "Band gap (r²SCAN+D4): none, or under 0.05 eV, as the valence and conduction bands touch or nearly do. They are at most 0.01 eV apart, and the search goes no further. The density of states at the Fermi level, averaged over about 0.1 eV, is under 0.02 per eV per atom."]}, "run_times": {"this_calculation": ["r²SCAN+D4 single point, 5 runs (8 atoms): from 9 s (200 k-points, light settings) to 39 s (432 k-points) on 4 vCPUs (Intel Xeon), summing to 2.0 min.", "r²SCAN+D4 relaxation (8 atoms, 200 k-points, 5 steps): 59 s on 4 vCPUs (Intel Xeon).", "r²SCAN+D4 single point with band energies, 3 runs (8 atoms, 245 k-points): from 21 s (bands at 11 k-points) to 33 s (bands at 14 k-points) on 4 vCPUs (Intel Xeon), summing to 87 s.", "r²SCAN+D4 single point with band energies (8 atoms, 245 k-points, bands at 336 k-points): 21 s on 16 vCPUs (AMD EPYC).", "Together these used 23 vCPU-minutes."]}}